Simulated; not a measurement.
{"formula": "CsAuPaTe3", "space_group": "Cmcm", "property": "electric field gradients and quadrupole couplings", "method": {"name": "r²SCAN+rVV10", "program": "dft", "known_error": "These runs use the DFT code's usual PAW data, as the ground state did."}, "notes": ["The gradients are for atoms at rest. Vzz is the tensor's principal value of largest size. A coupling is the size of eQVzz/h, for the isotope's tabulated quadrupole moment Q (Stone, IAEA, INDC(NDS)-0833, 2021). A site's number counts its element's sites in the structure's order.", "Spin–orbit coupling is left out, which can move the gradients at and beside Au, Pa and Te. In our tests it moved some heavy elements' by next to nothing, and Bi's in Bi₂Se₃ by over half.", "The gradients are those of the magnetic state, whose order, uneven filling of the orbitals or slight distortion can give a site a gradient or an asymmetry that the structure's symmetry forbids. Where it makes a site's atoms differ, the largest is given. An NQR line leaves out the hyperfine field of that order, which would split it.", "The remaining notes are on the crystal's structure and ground state.", "Few compounds of Pa have been made, so a missing competing phase is likelier than usual.", "A partly filled 5f shell has several states in r²SCAN, and a calculation can end in one that is up to 0.1 eV per atom above the lowest, with another gap and another ranking of the magnetic orders.", "With moments on an open 5f shell, the gap in r²SCAN+rVV10 was typically one to two thirds of HSE06's in our tests, both without spin–orbit coupling, which may narrow them.", "With spin–orbit coupling a gap in r²SCAN+rVV10 is usually too narrow, so it needn't be nearer the real one than the gap without.", "r²SCAN+rVV10 can choose the wrong magnetic order, or give one to a crystal that really has none."], "caution": "Some of these results are doubtful; see the notes after them.", "values": {"sites": {"Cs": {"Vzz_1e21_V_per_m2": 3.68, "asymmetry": 0.46, "isotope": "133Cs", "quadrupole_coupling_size_MHz": 0.305, "highest_NQR_line_MHz": 0.064}, "Au": {"Vzz_1e21_V_per_m2": -4.53, "asymmetry": 0.18, "Vzz_axis": "along c", "isotope": "197Au", "quadrupole_coupling_size_MHz": 59.9, "highest_NQR_line_MHz": 30.1}, "Pa": {"Vzz_1e21_V_per_m2": null}, "Te1": {"Vzz_1e21_V_per_m2": -18.7, "asymmetry": 0.99}, "Te2": {"Vzz_1e21_V_per_m2": 26.3, "asymmetry": 0.07}}}, "structure": {"cell": {"a": 4.446, "b": 16.678, "c": 11.502}, "sites": [["Cs", "4c", 0, 0.2503, 0.25], ["Au", "4c", 0, 0.5375, 0.25], ["Pa", "4a", 0, 0, 0], ["Te", "4c", 0, 0.9345, 0.25], ["Te", "8f", 0, 0.3736, 0.5483]], "relaxed_in": "r²SCAN+rVV10", "starting_structure": "a guess, made by putting other elements into another crystal's structure, and relaxing or resizing it with learned potentials"}, "ground_state": {"method": "r²SCAN+rVV10", "program": "dft", "energy_above_hull_meV_per_atom": 0, "magnetic_order": "antiferromagnetic"}, "notes_on_the_results": {"notes": ["In 10²¹ V/m², Vzz comes out as +6.11 (asymmetry 0.86) at Pa. That isn't given as a value, since the f shell may be partly filled, and this calculation can't be relied on for which of its orbitals are filled.", "By Löwdin's projections in the DFT code, Au's d orbitals hold 9.73 electrons, and dxy + dx²−y² − (dxz + dyz)/2 − dz² is +0.05, with z along the axis of Vzz. These counts move charge from anions to cations, so they compare only between sites with like neighbours, and to about 0.03 electron. A positive imbalance makes Vzz more positive, but uneven p orbitals, which aren't counted, often outweigh it.", "The gradient at Au is less sure than the known error says. Those of linear gold(I) were 11 to 38% too small, and those of square-planar gold(III) up to 1.9 mm/s off, most of all where the measured one is near zero.", "Where the asymmetry is near 1, Vzz's sign and axis say little.", "The remaining notes are on the crystal's structure and ground state.", "The ground state's moments on protactinium are the spins alone, without the orbital moments that spin–orbit coupling brings. The real moments on protactinium, and their order, may be quite different, or they may vanish.", "The ground state's band edges weren't searched for again with spin–orbit coupling, so its gap with that may be too wide."]}, "run_times": {"this_property": ["r²SCAN+rVV10 single point with electric field gradients (24 atoms, 48 k-points, spin-polarised): 4.3 min on 16 vCPUs (Intel Xeon).", "r²SCAN+rVV10 single point (24 atoms, 48 k-points, spin-polarised): 17 min on 32 vCPUs (Intel Xeon).", "Together these used 10 vCPU-hours."]}}